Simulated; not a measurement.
{"formula": "Au3ScO6", "space_group": "P-1", "property": "electronic permittivity and Born charges", "method": {"name": "HSE06 perturbation theory, with the ions held, on the structure from r²SCAN", "program": "our DFT code", "known_error": "In our tests of HSE06 on 19 crystals without moments, the electronic permittivity was typically 2% from the measured one, and at worst 35% too low."}, "notes": ["The indices and the reflectance, at normal incidence, hold well below the gap and above the vibrations, and the polarisability is by Clausius and Mossotti's relation. A single permittivity is a mean over directions, and the single index and the reflectance follow from the mean electronic permittivity. The principal indices are listed lowest first, and the birefringence is their spread.", "Tensors have x along a and y in the plane of a and b, and a Born tensor is that of the atom at its site's listed position, with a row for each direction of the field. An element's sites are numbered in the structure's order.", "The structure's stability wasn't tested in HSE06.", "The values leave out spin–orbit coupling.", "The remaining notes are on the crystal's structure and ground state.", "In our tests on compounds of Rh, Ir, Pd, Pt or Au with oxygen or a halogen, the gap in r²SCAN was typically 30 to 50% narrower than HSE06's, which may itself be too wide."], "caution": "Some of these results are doubtful; see the notes after them.", "structure": {"cell": {"a": 4.367, "b": 5.727, "c": 5.832, "alpha": 67.9, "beta": 87.1, "gamma": 90.82}, "sites": [["Au", "1a", 0, 0, 0], ["Au", "1e", 0.5, 0.5, 0], ["Au", "1f", 0.5, 0, 0.5], ["Sc", "1g", 0, 0.5, 0.5], ["O", "2i", 0.1793, 0.1435, 0.6517], ["O", "2i", 0.2393, 0.6884, 0.154], ["O", "2i", 0.3172, 0.6549, 0.6745]], "relaxed_in": "r²SCAN", "starting_structure": "a guess, made by putting other elements into another crystal's structure, and relaxing or resizing it with learned potentials"}, "values": {"electronic_permittivity": 5.63, "refractive_index": 2.37, "principal_refractive_indices": [1.935, 2.515, 2.614], "birefringence": 0.679, "reflectance_below_the_gap": 0.166, "electronic_polarisability_Å3_per_formula_unit": 19.5, "electronic_permittivity_tensor": [[5.06, -1.39, -0.61], [-1.39, 5.72, -0.38], [-0.61, -0.38, 6.12]], "born_charges_e": [{"site": "Au1", "mean": 2.14, "tensor": [[1.5, -0.73, -0.21], [-0.88, 1.81, -1.08], [-0.3, -0.98, 3.12]]}, {"site": "Au2", "mean": 2.26, "tensor": [[2.09, -1.58, -0.24], [-1.8, 1.89, 0.81], [0.65, 0.61, 2.79]]}, {"site": "Au3", "mean": 2.29, "tensor": [[2.3, -0.82, -1.21], [-0.29, 3.15, -0.09], [-2.07, -0.09, 1.42]]}, {"site": "Sc", "mean": 4.31, "tensor": [[3.98, 0.51, 0.57], [0.38, 4.38, -0.22], [0.29, -0.48, 4.58]]}, {"site": "O1", "mean": -1.86, "tensor": [[-1.73, 0.83, 0.73], [0.74, -1.57, -0.23], [0.82, -0.22, -2.27]]}, {"site": "O2", "mean": -1.82, "tensor": [[-1.79, 1.1, 0.4], [1.11, -2.29, -0.02], [0.45, 0.18, -1.38]]}, {"site": "O3", "mean": -1.82, "tensor": [[-1.42, -0.63, -0.58], [-0.55, -1.75, 0.53], [-0.55, 0.51, -2.3]]}]}, "ground_state": {"method": "r²SCAN", "program": "our DFT code", "energy_above_hull_meV_per_atom": 0, "magnetic_order": "none"}, "repeats": [{"of": "the electrons' response", "report": ["Electronic permittivity: no result. By our estimate, VASP's finite fields in HSE06 would take longer for this cell and gap than we allow."]}], "notes_on_the_results": {"notes": ["Where the gap without exact exchange is narrow or closed, as it is here, HSE06's electronic permittivity can be far off."]}, "run_times": {"this_property": ["Our DFT code, HSE06 single point (10 atoms, 60 k-points): 18 s on 16 vCPUs (AMD EPYC).", "Our DFT code, HSE06 DFPT permittivity and Born charges with their ground state (10 atoms, 60 k-points, further k-points of its own for the field's response): 91 s on 16 vCPUs (AMD EPYC).", "Together these used 29 vCPU-minutes."]}}